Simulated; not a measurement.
{"formula": "Fe6Ga2N", "space_group": "P4/mmm", "property": "relaxed structure and formation energy", "method": {"name": "r²SCAN", "program": "dft", "known_error": "On magnetic metals in our tests, it missed measured formation enthalpies by 0.08 eV per atom and volumes by 2% on average. Its competing phases and elements may have used any of our builds. Put on one zero, their energies agreed within 0.13 meV per atom in nine of ten, but about one magnetic run in fifty ended in another state."}, "notes": ["A learned potential took the relaxation's first steps, and DFT finished it. No distortion of lower symmetry was looked for, except any that an order of spins or orbitals brings, so the crystal may be unstable against one.", "The hull is built from a list of measured and predicted phases of these elements, in the same method. Most of those were relaxed by a learned potential and then loosely by DFT, which in a few left the potential's cell as it was.", "In our tests the cohesive energies of 22 transition metals missed by 0.4 eV per atom on average, and a compound carries its elements' errors in proportion.", "The states at the Fermi level are averaged over about 0.1 eV.", "A label such as Fe1 counts that element's sites, in the structure's order.", "Our list of phases has no other structure of this formula, so none was compared.", "r²SCAN can give a metal moments that are too large, or that the real one lacks, and can choose the wrong order.", "r²SCAN puts the magnetic metals Cr, Fe and Co too low in energy beside many of their compounds, so this crystal's energy above the hull may be too high."], "values": {"formation_energy_eV_per_atom": -0.106, "energy_above_hull_meV_per_atom": 99, "cohesive_energy_eV_per_atom": 4.38, "band_gap_eV": 0.0, "states_at_fermi_level_per_eV_per_atom": 0.33, "unenhanced_sommerfeld_coefficient_mJ_per_K2_per_mol_of_atoms": 0.79, "density_g_per_cm3": 7.8, "volume_Å3_per_atom": 11.56, "magnetic_order": "ferrimagnetic", "kind_of_order_is_decided_in_this_method": true, "net_moment_μB_per_formula_unit": 5.57, "dimensions_of_bonding": 3, "is_polar": false, "nearest_neighbours_Å": {"Fe–N": 1.92, "Fe–Fe": 2.49, "Fe–Ga": 2.56}, "neighbours": {"Fe1": "8 Fe (4 at 2.49 and 4 at 2.71 Å) and 4 Ga at 2.56 Å [cuboctahedron]", "Fe2": "2 N at 1.92 Å (180° apart), 4 Ga at 2.66 Å and 8 Fe (4 at 2.71 and 4 at 2.74 Å)", "Fe3": "1 N at 1.96 Å, 8 Fe (4 at 2.49 and 4 at 2.74 Å) and 4 Ga at 2.71 Å", "Ga": "12 Fe (4 at 2.56, 4 at 2.66 and 4 at 2.71 Å) [cuboctahedron]", "N": "6 Fe (4 at 1.92 and 2 at 1.96 Å) [NFe₆ octahedron]"}, "shortest_distances_of_other_pairs_Å": {"Ga–Ga": 3.4}, "lowest_mixture_of_other_formulas": [{"formula": "Fe5Ga", "space_group": "C2/m", "share_of_atoms": 0.667, "formation_energy_eV_per_atom": -0.09, "structure_is_by_analogy": true}, {"formula": "GaN", "space_group": "P6_3mc", "share_of_atoms": 0.222, "formation_energy_eV_per_atom": -0.653, "structure_is_from": "the Materials Project"}, {"formula": "Fe", "share_of_atoms": 0.111}], "energy_above_that_mixture_meV_per_atom": 99}, "structure": {"cell": {"a": 3.831, "c": 7.089}, "sites": [["Fe", "2e", 0, 0.5, 0.5], ["Fe", "2f", 0, 0.5, 0], ["Fe", "2g", 0, 0, 0.2762], ["Ga", "2h", 0.5, 0.5, 0.2603], ["N", "1a", 0, 0, 0]], "relaxed_in": "r²SCAN", "before_relaxation": {"source": "a calculated one, made by putting other elements into a structure from the Materials Project or the Crystallography Open Database and relaxing it with the learned potential PET-OMat", "space_group": "P4/mmm", "cell": {"a": 3.768, "c": 7.138}, "sites": [["Fe", "2e", 0, 0.5, 0.5], ["Fe", "2f", 0, 0.5, 0], ["Fe", "2g", 0, 0, 0.2667], ["Ga", "2h", 0.5, 0.5, 0.2529], ["N", "1a", 0, 0, 0]]}}, "notes_on_the_results": {"notes": ["The formation energy is relative to ferromagnetic bcc Fe, α-Ga and N₂ molecules."]}, "run_times": {"relaxation_and_ground_state": ["The learned potential PET-OMat, first guess at the structure, which DFT may not use (9 atoms): 9 s on 4 vCPUs (AMD EPYC).", "r²SCAN single point, 51 runs: from 5 s (9 atoms, 100 k-points, spin-polarised) to 64 s (9 atoms, 810 k-points, spin-polarised) on 4 vCPUs, summing to 15 min.", "r²SCAN relaxation, 5 runs (spin-polarised): from 22 s (9 atoms, 384 k-points, 7 steps) to 47 s (18 atoms, 196 k-points, 6 steps) on 4 vCPUs, summing to 3.1 min.", "r²SCAN relaxation (18 atoms, 245 k-points, spin-polarised, 6 steps): 5 s on one H100 GPU.", "r²SCAN single point with band energies (9 atoms, 810 k-points, bands at 205 k-points, spin-polarised): 26 s on 4 vCPUs (Intel Xeon 6975P-C).", "Together these used 76 vCPU-minutes and 5 s of an H100."]}}